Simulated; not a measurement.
{"formula": "Na2Fe(HPO3)2", "space_group": "Pnma", "property": "magnetic ground state among collinear orders", "method": {"name": "r²SCAN+U (U = 2.5 eV on Fe)", "program": "dft", "known_error": "On oxides and halides with a U in our tests, it told rightly whether a magnet has a net moment or is an antiferromagnet in 158 of 184, missed measured ordered moments by 0.3 μB on average, and gave an order to 10 of 11 that really have none. Its competing phases and elements may have used any of our builds. Put on one zero, their energies agreed within 0.13 meV per atom in nine of ten, but about one magnetic run in fifty ended in another state."}, "notes": ["The moments are spins alone, and a site's is that within a sphere whose radius is about 0.4 of its atom's shortest bond.", "In our tests on oxides, the gap in r²SCAN with a U missed measured ones by 0.5 eV on average, and was about as often too wide as too narrow."], "caution": "Some of these results are doubtful; see the notes after them.", "values": {"magnetic_order": "antiferromagnetic", "kind_of_order_is_decided_in_this_method": true, "net_moment_μB_per_formula_unit": 0.0, "site_moments_μB": {"Fe": [3.5, -3.5]}, "list_of_orders": [{"order": "the ground state's order (spins opposed in half of the Fe–Fe pairs at 5.39 Å and all at 6.38 Å)", "energy_meV_per_magnetic_atom": -2.7}, {"order": "spins opposed in half of the Fe–Fe pairs at 5.39 Å and half at 6.38 Å", "energy_meV_per_magnetic_atom": -2.7}, {"order": "spins opposed in half of the Fe–Fe pairs at 5.39 Å and none at 6.38 Å", "energy_meV_per_magnetic_atom": -2.7}, {"order": "spins opposed in all of the Fe–Fe pairs at 5.39 Å and all at 6.38 Å", "energy_meV_per_magnetic_atom": -2.3}, {"order": "parallel spins", "energy_meV_per_magnetic_atom": 0}]}, "structure": {"cell": {"a": 12.046, "b": 5.466, "c": 9.208}, "sites": [["Na", "4c", 0.0953, 0.25, 0.2289], ["Na", "4c", 0.2199, 0.25, 0.8241], ["Fe", "4c", 0.3377, 0.25, 0.1365], ["H", "4c", 0.0775, 0.25, 0.4982], ["H", "4c", 0.4323, 0.25, 0.4902], ["P", "4c", 0.0161, 0.25, 0.6274], ["P", "4c", 0.3159, 0.25, 0.5047], ["O", "4c", 0.2661, 0.25, 0.3526], ["O", "4c", 0.3942, 0.25, 0.9151], ["O", "8d", 0.0517, 0.0211, 0.7113], ["O", "8d", 0.2119, 0.5176, 0.0899]], "relaxed_in": "r²SCAN+U (U = 2.5 eV on Fe)", "starting_structure": "a measured one from the Crystallography Open Database"}, "ground_state": {"method": "r²SCAN+U", "program": "dft", "energy_above_hull_meV_per_atom": 0}, "notes_on_the_results": {"notes": ["By their coarse meshes of k-points, the list's energies can be several meV off.", "Spins are opposed in half of the Fe–Fe pairs at 5.39 Å and in all at 5.47 Å.", "This is the lowest state found from 11 collinear starts. The list's distances and energies, per Fe, are from rougher runs with fewer k-points, on the structure relaxed from parallel spins. With the full k-points, and relaxed only where that promised a gain, this state lies 2.7 meV per Fe below parallel spins. Relaxing this order promised next to no gain, so its structure is the one to which the parallel start relaxed. The list leaves out further states, from −2.2 up.", "The electrons with a U may settle in several states, and this is the lowest that a search found in this cell."]}}